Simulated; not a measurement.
{"formula": "TaCrIr2", "space_group": "P4/mmm", "property": "optical response and colour of a metal", "method": {"name": "r²SCAN", "program": "dft", "known_error": "In our tests on 21 metals, its reflectance near 633 nm missed the measured one by 4 percentage points in the median, but by 19 to 28 in copper, TiN and AuAl₂, and in an earlier test by 38 in VN."}, "notes": ["The spectrum is that of independent particles, without local fields or spin–orbit coupling. The free electrons' damping isn't calculated, but taken as 0.1 eV. The transitions between bands are smeared by 0.1 eV, and their lifetimes, which would smooth peaks and dips, are left out.", "A reflectance is a flat surface's at normal incidence, and the colour is that of its mirror reflection in daylight. They and ε are means over polarisations. The film is free-standing and has that mean ε, and the sunlight is AM1.5G. The sphere is far smaller than the wavelength, and a value for a range is a mean over photon energy.", "These are the figures of the magnetic order that is given, and can change much with that order. The plasma energy and colour can be far off if the moments are false. Its magnetic order, with its orbitals, has less symmetry than the structure, and so adds to any difference between polarisations. Domains, or warmth, would average that part out.", "The lowest plasmon is taken as the first energy at which ε₁ rises through zero with an ε₂ under 2, or under 5 if that zero is sharp. The strongest peak of energy loss can lie far higher. Over 8 eV ε₁ often grazes zero, so the plasmon can be many eV wide, and another zero could have counted. Its energy hasn't been tested against measurement.", "The remaining notes are on the crystal's structure and ground state.", "r²SCAN puts the magnetic metals Cr, Fe and Co too low in energy beside many of their compounds, so one that has been made can seem unstable, most of all where that element is among its competing phases.", "r²SCAN can give a metal moments that are too large, or that the real one lacks, and can choose the wrong order."], "caution": "The crystal's structure or ground state is in some doubt; see the notes after the results.", "values": {"unscreened_plasma_energy_of_free_electrons_eV": 4.19, "polarisation_of_plasmon_and_onset": "along c", "lowest_plasmon_eV": 14.56, "interband_onset_eV": null, "reflectance_percent": {"450 nm": 58, "550 nm": 57, "633 nm": 54, "650 nm": 54}, "permittivity_at_633_nm": {"ε1": 19, "ε2": 29}, "interband_ε2": {"0.5 eV": 39, "0.75 eV": 37, "1 eV": 26, "1.25 eV": 24, "1.5 eV": 28, "2 eV": 29, "3 eV": 28, "5 eV": 13}, "colour_CIELAB": {"L*": 80, "a*": -2, "b*": -1, "C*": 2}, "sunlight_absorbed_by_an_opaque_piece_percent": 43, "daylight_through_a_10_nm_film_percent": 12, "width_of_hyperbolic_range_eV": null, "absorption_of_a_small_sphere_in_water_um2_per_um3": {"400 to 700 nm": 7.3, "700 to 1350 nm": 3.8}, "mean_interband_ε2_from_800_to_2500_nm": 30}, "structure": {"cell": {"a": 4, "c": 3.71}, "sites": [["Ta", "1a", 0, 0, 0], ["Cr", "1c", 0.5, 0.5, 0], ["Ir", "2e", 0, 0.5, 0.5]], "relaxed_in": "r²SCAN", "starting_structure": "a calculated one from the Alexandria database"}, "ground_state": {"method": "r²SCAN", "program": "dft", "energy_above_hull_meV_per_atom": 6, "magnetic_order": "antiferromagnetic"}, "notes_on_the_results": {"notes": ["The free electrons' plasma energy is 4.19 eV (3.7 across c and 5.1 along c). The plasmon is given for light polarised along c, where the crystal conducts best. That polarisation's ε₁ first rises through zero at 1.04 eV, but with an ε₂ of 21 that is too damped to count as a plasmon. The lowest zero that is sharp, or has little loss, is the plasmon at 14.56 eV.", "Up to 8 eV, the mean ε₂ of the transitions between bands has local peaks of 39 at 0.6 eV and 33 at 2.3 eV. For light polarised along c, the ε₂ of the transitions between bands is already over 1 at 0.3 eV, the lowest energy that is looked at, so no onset is given. A clear window, in which it stays under 1 just above the plasmon, is looked for only where the plasmon lies under 5 eV.", "At 633 nm, depending on the polarisation, it reflects 56% across c and 51% along c, a contrast of 7 points by the unrounded values.", "The absorption of a small sphere of it in water has no strong, clear peak between 0.5 and 5 eV, but rises to 39 μm² per μm³ by 5 eV. The sphere's plasmon needs ε₁ near −3.5 and a small ε₂.", "From 0.45 eV to 1.04 eV, ε₁ is negative for one polarisation and positive for another, and that is the widest of several such stretches. But to count as hyperbolic it has to be larger in size than ε₂ in both, and no such range is 0.05 eV wide. Within that stretch it comes nearest at 0.64 eV, where ε is 17 + 46i across c and −43 + 42i along c.", "The order of its spins splits polarisations that the structure makes alike, so its contrast between polarisations and any hyperbolic range may owe something to that order, and aren't given as values.", "The remaining notes are on the crystal's structure and ground state.", "In its magnetic order, a distortion strains the crystal by up to 0.4%, which is averaged out in the structure that is given."]}, "run_times": {"this_property": ["r²SCAN single point with independent-particle optics (8 atoms, 720 k-points, 360-point k-mesh for the optics, 140 bands, k·p interpolation between the k-points, spin-polarised): 62 s on 16 vCPUs (AMD EPYC)."]}}